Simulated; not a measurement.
{"formula": "Fe6Pd5Pt", "space_group": "Immm", "property": "magnetic moments under pressure", "method": {"name": "r²SCAN, from cells of slightly less and more volume with the shape and atoms relaxed, at 0 K", "program": "dft", "known_error": "In our tests of r²SCAN on three strongly magnetic metals, the net moment's fall with pressure was within 12% of the measured one in two of them, but three times too small in YFe₂, and in 29 crystals whose d ln m/d ln V was 1 or more, another meta-GGA found no magnetic order in half, and typically differed by a factor of two in the rest."}, "notes": ["The values leave out spin–orbit coupling.", "The remaining notes are on the crystal's structure and ground state.", "r²SCAN puts the magnetic metals Cr, Fe and Co too low in energy beside many of their compounds, so one that has been made can seem unstable, most of all where that element is among its competing phases.", "r²SCAN can give a metal moments that are too large, or that the real one lacks, and can choose the wrong order."], "structure": {"cell": {"a": 3.844, "b": 7.446, "c": 11.509}, "sites": [["Fe", "4g", 0, 0.2513, 0], ["Fe", "8l", 0, 0.2493, 0.3338], ["Pd", "2b", 0, 0.5, 0.5], ["Pd", "4i", 0, 0, 0.1657], ["Pd", "4j", 0.5, 0, 0.3313], ["Pt", "2c", 0.5, 0.5, 0]], "relaxed_in": "r²SCAN", "starting_structure": "a calculated one from the Alexandria database"}, "values": {"log_moment_slope_with_log_volume": 0.33, "hydrostatic_bulk_modulus_GPa": 184}, "ground_state": {"method": "r²SCAN", "program": "dft", "energy_above_hull_meV_per_atom": 13, "magnetic_order": "ferromagnetic"}, "notes_on_the_results": {"notes": ["With 2% less and more volume (steps of 0.02 in ln V), and the shape and atoms relaxed, in the same magnetic order, the pressure changes by +3.87 and −3.50 GPa, which is a bulk modulus of 184 GPa. Each 1% of volume changes a by 0.35%, b by 0.31% and c by 0.34%.", "The integral of the spin density's size, which is 1.93 μB per atom, changes by −0.68% when squeezed and by +0.64% when stretched, so d ln m/d ln V is 0.33. The net moment changes by −0.131 and +0.125 μB per formula unit."]}, "run_times": {"this_property": ["r²SCAN relaxation in a fixed cell, 8 runs (12 atoms, 540 k-points, spin-polarised): from 29 s to 94 s (both of those: 3 steps) on 16 vCPUs, summing to 7.3 min."]}}